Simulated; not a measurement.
{"formula": "NaH6TeO6F", "space_group": "R3", "property": "a calculation that gave no result", "of": {"calculation": "a switching path"}, "method": {"name": "a switching path, for the crystal as relaxed in r²SCAN+rVV10", "program": "The DFT code for the ground state"}, "notes": ["The remaining notes are on the crystal's structure and ground state.", "The gap in r²SCAN+rVV10 is typically 20 to 30% too narrow, by our tests."], "structure": {"cell": {"a": 5.929, "c": 13.414}, "sites": [["Na", "3a", 0, 0, 0], ["H", "9b", 0.016, 0.5404, 0.8991], ["H", "9b", 0.1091, 0.4097, 0.463], ["Te", "3a", 0, 0, 0.3715], ["O", "9b", 0.0208, 0.7391, 0.2938], ["O", "9b", 0.0978, 0.3748, 0.1196], ["F", "3a", 0, 0, 0.8214]], "relaxed_in": "r²SCAN+rVV10", "starting_structure": "a calculated one from the Materials Project"}, "ground_state": {"method": "r²SCAN+rVV10", "program": "dft", "energy_above_hull_meV_per_atom": 0, "magnetic_order": "none"}, "notes_on_the_results": {"notes": ["The polarisation would be the change from a reference, a non-polar structure halfway to the reversed crystal, and each one that DFT was given couldn't be relaxed, or changed too far as it relaxed. The search found only far references, which take a large shear, or a shift of over 1.2 Å for some atom or 0.56 Å as a root mean square. A real crystal may well not switch by so long a route."]}, "run_times": {"this_calculation": ["r²SCAN+rVV10 relaxation, 3 runs (15 atoms): from 6 s (64 k-points, 2 steps) to 28 s (4×4×4 k-mesh, 25 steps) on 16 vCPUs (AMD EPYC), summing to 44 s."]}}